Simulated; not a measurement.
{"formula": "ZrNb2Al", "space_group": "Cmcm", "property": "relaxed structure and formation energy", "method": {"name": "r²SCAN", "program": "dft", "known_error": "On alloys and other crystals with few anions or none in our tests, it missed measured formation enthalpies by 0.05 eV per atom and volumes by 1.5% on average. Its competing phases and elements may have used any of our builds. Put on one zero, their energies agreed within 0.13 meV per atom in nine of ten, but about one magnetic run in fifty ended in another state."}, "notes": ["A learned potential took the relaxation's first steps, and DFT finished it. No distortion of lower symmetry was looked for, except any that an order of spins or orbitals brings, so the crystal may be unstable against one.", "The hull is built from a list of measured and predicted phases of these elements, in the same method. Most of those were relaxed by a learned potential and then loosely by DFT, which in a few left the potential's cell as it was.", "In our tests the cohesive energies of 22 transition metals missed by 0.4 eV per atom on average, and a compound carries its elements' errors in proportion.", "The states at the Fermi level are averaged over about 0.1 eV.", "A label such as Nb1 counts that element's sites, in the structure's order.", "The formation energy is relative to ω-Zr (lower in r²SCAN than its usual form), bcc Nb and fcc Al.", "Our list of phases has no other structure of this formula, so none was compared."], "values": {"formation_energy_eV_per_atom": -0.224, "energy_above_hull_meV_per_atom": 65, "cohesive_energy_eV_per_atom": 5.76, "band_gap_eV": 0.0, "states_at_fermi_level_per_eV_per_atom": 1.02, "unenhanced_sommerfeld_coefficient_mJ_per_K2_per_mol_of_atoms": 2.41, "density_g_per_cm3": 6.63, "volume_Å3_per_atom": 19.04, "magnetic_order": "none", "dimensions_of_bonding": 3, "is_polar": false, "nearest_neighbours_Å": {"Nb–Al": 2.75, "Nb–Nb": 2.75, "Zr–Al": 2.85}, "neighbours": {"Zr": "5 Al (4 at 2.85 and 1 at 2.92 Å), 4 Nb (2 at 3.27 and 2 at 3.60 Å) and 6 Zr (2 at 3.45 and 4 at 3.50 Å)", "Nb1": "2 Al at 2.75 Å, 10 Nb (6 at 2.75 to 2.91 and 4 at 3.26 to 3.45 Å) and 2 Zr at 3.60 Å", "Nb2": "10 Nb (4 at 2.75 and 6 at 3.10 to 3.45 Å), 2 Al at 2.95 Å and 2 Zr at 3.27 Å", "Al": "4 Nb (2 at 2.75 and 2 at 2.95 Å) and 5 Zr (4 at 2.85 and 1 at 2.92 Å)"}, "shortest_distances_of_other_pairs_Å": {"Al–Al": 3.45}, "lowest_mixture_of_other_formulas": [{"formula": "Zr4Al3", "space_group": "P6/mmm", "share_of_atoms": 0.438, "formation_energy_eV_per_atom": -0.512, "structure_is_from": "the Materials Project"}, {"formula": "Nb", "share_of_atoms": 0.375}, {"formula": "Nb2Al", "space_group": "P4_2/mnm", "share_of_atoms": 0.188, "formation_energy_eV_per_atom": -0.349, "structure_is_from": "the Materials Project"}], "energy_above_that_mixture_meV_per_atom": 65}, "structure": {"cell": {"a": 4.286, "b": 20.581, "c": 3.453}, "sites": [["Zr", "4c", 0, 0.1973, 0.25], ["Nb", "4c", 0, 0.5569, 0.25], ["Nb", "4c", 0, 0.9375, 0.25], ["Al", "4c", 0, 0.339, 0.25]], "relaxed_in": "r²SCAN", "before_relaxation": {"source": "a calculated one from the Alexandria database", "space_group": "Cmcm", "cell": {"a": 4.304, "b": 20.586, "c": 3.466}, "sites": [["Zr", "4c", 0, 0.1972, 0.25], ["Nb", "4c", 0, 0.557, 0.25], ["Nb", "4c", 0, 0.9369, 0.25], ["Al", "4c", 0, 0.3386, 0.25]]}}, "notes_on_the_results": {"notes": ["No lower state came from starting with parallel or opposed spins."]}, "run_times": {"relaxation_and_ground_state": ["The learned potential PET-MAD, first guess at the structure, which DFT may not use (8 atoms): 15 s on 4 vCPUs (AMD EPYC).", "r²SCAN single point, 15 runs (8 atoms): from 8 s (64 k-points, spin-polarised) to 24 s (200 k-points, spin-polarised, light settings) on 4 vCPUs (AMD EPYC), summing to 4.2 min.", "r²SCAN single point, 4 runs (16 atoms, spin-polarised, light settings): from 11 s (100 k-points) to 23 s (120 k-points) on 16 vCPUs (AMD EPYC), summing to 61 s.", "r²SCAN relaxation, 2 runs (8 atoms): 11 s (297 k-points, 7 steps) and 16 s (576 k-points, 5 steps) on 16 vCPUs (AMD EPYC).", "r²SCAN single point with band energies (8 atoms, 280 k-points, bands at 286 k-points): 10 s on 16 vCPUs (AMD EPYC).", "Together these used 44 vCPU-minutes."]}}